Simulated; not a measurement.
{"property": "energy of a planar fault", "host": "AlN", "host_structure": "wurtzite", "fault": "I2 stacking fault on (0 0 0 1)", "condition": "−3% of normal strain", "series": ["The I2 stacking fault on (0 0 0 1) in wurtzite AlN, by normal strain"], "definition": "The energy is the excess over the perfect crystal, for each unit of the fault's area. The strain lies along the normal, with the plane's lattice held. Every functional's energy is at r²SCAN's constant normal stress, and counts the work done against that, which is most of the strain's effect, so their agreement on it says little.", "method": "r²SCAN, with plane waves and PAW, in a periodic cell of 40 atoms with no vacuum, and one fault in its 48 Å. The stacking defines the structure, so none was searched for. The atoms and the cell relaxed along the normal, keeping the threefold symmetry. The plane waves faded out smoothly about a cutoff of 510 eV, with Gaussian smearing of 0.01 eV, and energies are taken to zero width. It was relaxed on 9×9×1 k-points, and its energy is on 15×15×1. The DFT code's search for lower electronic states ran on each final structure, and included magnetic ones. HSE06, PBEsol and LDA repeated it as single points on r²SCAN's structures, at 480, 480 and 480 eV. The structures were scaled by 1.002 for PBEsol and 0.994 for LDA, which brings the pure host to that functional's own volume. HSE06 took the coarser mesh, and its energies add r²SCAN's change from that to the finer one. TASK gave band edges alone. There is no spin–orbit coupling, and no vibration or temperature. Neighbours are listed out to 2.30 Å, or to 1.22 times the nearest one's distance if that is more.", "known_errors": "Against measured intrinsic, I2 and single Shockley faults in 20 semiconductors, the median error was 10% (6 mJ/m²) in r²SCAN, 11% in HSE06, 18% in PBEsol and 29% in LDA. r²SCAN missed by a factor of 1.7 to 4.6 in ZnO, where it was low, and in GaN, InN, BeO, ZnS and ZnSe, where it was high. Other stackings' energies weren't checked. Cells half as long again moved 14 faults' energies by 1.2 mJ/m² (0.5%) on average, and at most by 9 (2.5%). The effect of strain or of carriers hasn't been checked against measurements.", "fault_energy_mJ_per_m2": {"r2SCAN": 316, "HSE06": 344, "PBEsol": 305, "LDA": 310}, "agreement": "The methods agree on the sign. They span 39, or 12% of their mean size.", "band_edges": {"about": "These are one-electron levels of the repeated cell, with no exciton. Each shift is from the perfect crystal's edge, aligned by the atoms' potentials midway between faults, and a narrowing over the gap means that the bands overlap. r²SCAN looked for the edges at the crystal's valleys and along lines of the plane's zone, and the other functionals took its best k-points, which are in the cell's first two reciprocal vectors. A share is a level's within 6 Å of a fault's middle, where 25% of the atoms lie. A level that the fault binds weakly or repels depends on the faults' spacing, and on the field that their steps of potential leave between them. A shift away from the gap comes from the repetition, and a lone fault has none. Against 12 measured falls of an exciton's energy at stacking faults, HSE06's narrowing had a median error of 23% (0.03 eV). It was within 15% for six of seven faults in 4H-SiC and 78% too large for the (4,1) fault, and 31 to 52% too small in GaN, ZnO and GaAs. Other boundaries' levels weren't checked. Cells half as long again moved five narrowings by 0.02 eV (14%) on average, and more than doubled 3C-SiC's, which is polar.", "HSE06": {"perfect_gap_eV": 5.702, "narrowing_eV": 0.839, "last_filled_level": {"shift_eV": 0.09, "share_near_a_fault": 0.3, "k_in_the_plane": [0.0, 0.0]}, "first_empty_level": {"shift_eV": -0.749, "share_near_a_fault": 0.98, "k_in_the_plane": [0.5, 0.0]}}, "r2SCAN": {"perfect_gap_eV": 4.996, "narrowing_eV": 0.765, "last_filled_level": {"shift_eV": 0.095, "share_near_a_fault": 0.31, "k_in_the_plane": [0.0, 0.0]}, "first_empty_level": {"shift_eV": -0.669, "share_near_a_fault": 0.98, "k_in_the_plane": [0.5, 0.0]}}, "TASK": {"perfect_gap_eV": 5.988, "narrowing_eV": 1.015, "last_filled_level": {"shift_eV": 0.117, "share_near_a_fault": 0.31, "k_in_the_plane": [0.0, 0.0]}, "first_empty_level": {"shift_eV": -0.898, "share_near_a_fault": 0.99, "k_in_the_plane": [0.5, 0.0]}}, "agreement_on_the_narrowing": "The methods agree on the sign. They span 0.25, or 29% of their mean size."}, "rise_in_an_electron's_potential_energy_across_the_fault_towards_the_cation_face_eV": {"r2SCAN": -0.811, "HSE06": -0.806, "PBEsol": -0.766, "LDA": -0.784}, "at_the_fault_r2SCAN": {"energy_for_each_cell_of_the_plane_meV": 164.9, "area_of_that_cell_ang2": 8.36, "on_the_coarser_mesh_mJ_per_m2": 316, "expansion_along_the_normal_ang": 0.117, "layers_by_cubic_or_hexagonal_stacking": "hhhhhhhhhcchhhhhhhhh", "nearest_inequivalent_atoms": [{"element": "N", "height_ang": -5.14, "stacking": "hexagonal", "neighbours_ang": "4 Al at 1.874", "bader_charge_e": -2.51}, {"element": "Al", "height_ang": -4.6, "stacking": "hexagonal", "neighbours_ang": "4 N at 1.874", "bader_charge_e": 2.51}, {"element": "N", "height_ang": -2.72, "stacking": "hexagonal", "neighbours_ang": "4 Al at 1.874", "bader_charge_e": -2.5}, {"element": "Al", "height_ang": -2.18, "stacking": "cubic", "neighbours_ang": "3 N at 1.875, 1 N at 1.889", "bader_charge_e": 2.5}, {"element": "N", "height_ang": -0.29, "stacking": "cubic", "neighbours_ang": "3 Al at 1.880, 1 Al at 1.889", "bader_charge_e": -2.49}, {"element": "Al", "height_ang": 0.28, "stacking": "cubic", "neighbours_ang": "3 N at 1.880, 1 N at 1.888", "bader_charge_e": 2.5}, {"element": "N", "height_ang": 2.16, "stacking": "cubic", "neighbours_ang": "3 Al at 1.880, 1 Al at 1.888", "bader_charge_e": -2.5}, {"element": "Al", "height_ang": 2.72, "stacking": "hexagonal", "neighbours_ang": "1 N at 1.871, 3 N at 1.880", "bader_charge_e": 2.5}, {"element": "N", "height_ang": 4.6, "stacking": "hexagonal", "neighbours_ang": "4 Al at 1.874", "bader_charge_e": -2.51}, {"element": "Al", "height_ang": 5.14, "stacking": "hexagonal", "neighbours_ang": "4 N at 1.874", "bader_charge_e": 2.51}]}, "perfect_crystal_r2SCAN": {"space_group": "P6_3mc (186)", "unstrained_cell_to_which_the_indices_refer": {"a_ang": 3.107, "b_ang": 3.107, "c_ang": 4.979, "alpha": 90.0, "beta": 90.0, "gamma": 120.0}, "bulk_modulus_at_fixed_shape_and_sites_GPa": 211, "unstrained_gap_eV": 4.91, "stress_xx_yy_zz_GPa_tension_positive": [-3.7, -3.7, -11.4], "atoms": [{"element": "N", "neighbours_ang": "4 Al at 1.873", "bader_charge_e": -2.51}, {"element": "Al", "neighbours_ang": "4 N at 1.873", "bader_charge_e": 2.51}]}, "structure_r2SCAN": {"space_group": "R3m (160)", "cell_ang": [[3.107, 0.0, 0.0], [1.554, 2.691, 0.0], [-1.554, -0.897, 48.413]], "atoms_ang": ["Al 0.000 0.000 -0.055", "N 0.000 0.000 1.817", "Al 1.554 0.897 2.362", "N 1.554 0.897 4.234", "Al 0.000 0.000 4.779", "N 0.000 0.000 6.652", "Al 1.554 0.897 7.197", "N 1.554 0.897 9.069", "Al 0.000 0.000 9.614", "N 0.000 0.000 11.486", "Al 1.554 0.897 12.031", "N 1.554 0.897 13.903", "Al 0.000 0.000 14.449", "N 0.000 0.000 16.321", "Al 1.554 0.897 16.866", "N 1.554 0.897 18.738", "Al 0.000 0.000 19.283", "N 0.000 0.000 21.156", "Al 1.554 0.897 21.702", "N 1.554 0.897 23.591", "Al 3.107 1.794 24.154", "N 3.107 1.794 26.042", "Al 0.000 0.000 26.603", "N 0.000 0.000 28.474", "Al 3.107 1.794 29.019", "N 3.107 1.794 30.891", "Al 0.000 0.000 31.436", "N 0.000 0.000 33.308", "Al 3.107 1.794 33.853", "N 3.107 1.794 35.726", "Al 0.000 0.000 36.271", "N 0.000 0.000 38.143", "Al 3.107 1.794 38.688", "N 3.107 1.794 40.560", "Al 0.000 0.000 41.105", "N 0.000 0.000 42.977", "Al 3.107 1.794 43.523", "N 3.107 1.794 45.395", "Al 0.000 0.000 45.940", "N 0.000 0.000 47.812"]}, "run_times": ["r²SCAN relaxation of the perfect crystal, in the DFT code (4 atoms): 10 s on 8 vCPUs (AMD EPYC).", "r²SCAN relaxation of a fault, with single points of it and of the perfect crystal, in the DFT code (40 atoms): 685 s on 16 vCPUs (Intel Xeon).", "HSE06 single points on r²SCAN's structures, in the DFT code (40 atoms): 890 s on 16 vCPUs (Intel Xeon).", "PBEsol search for the perfect crystal's volume, in the DFT code (4 atoms): 4 s on 8 vCPUs (AMD EPYC).", "PBEsol single points on r²SCAN's structures, in the DFT code (40 atoms): 102 s on 16 vCPUs (Intel Xeon).", "LDA search for the perfect crystal's volume, in the DFT code (4 atoms): 4 s on 8 vCPUs (AMD EPYC).", "LDA single points on r²SCAN's structures, in the DFT code (40 atoms): 210 s on 16 vCPUs (Intel Xeon).", "TASK single points on r²SCAN's structures, in the DFT code (40 atoms): 144 s on 16 vCPUs (Intel Xeon)."]}